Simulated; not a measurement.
{"formula": "TaNb3S8", "space_group": "R-3m", "property": "band gap", "method": {"name": "HSE06, without phonons or spin–orbit coupling", "program": "dft", "known_error": "In our tests HSE06 closed several narrow gaps, of up to 0.3 eV, and an optical one of 0.75 eV. A zero can also be false where the real crystal has a lower symmetry."}, "notes": ["The calculation keeps the crystal's symmetry, so it could miss a gap that needs orbitals or charges to order, or atoms to pair."], "values": {"band_gap_eV": 0.0, "band_gap_with_spin_orbit_eV": null}, "structure": {"cell": {"a": 6.742, "c": 18.276}, "sites": [["Ta", "3a", 0, 0, 0], ["Nb", "9e", 0.5, 0, 0], ["S", "6c", 0, 0, 0.2495], ["S", "18h", 0.1655, 0.8345, 0.0835]], "relaxed_in": "r²SCAN+rVV10", "starting_structure": "a calculated one from the Alexandria database"}, "ground_state": {"method": "r²SCAN+rVV10", "program": "dft", "energy_above_hull_meV_per_atom": 43, "band_gap_eV": 0.0, "band_gap_with_spin_orbit_eV": 0.0, "magnetic_order": "none"}, "notes_on_the_results": {"notes": ["HSE06 with spin–orbit coupling wasn't run, since so plain a metal would have no gap with it either."]}, "run_times": {"this_property": ["HSE06 single point with band energies (12 atoms, 4×4×4 k-mesh, bands at 7 k-points): 26 s on 16 vCPUs (AMD EPYC).", "HSE06 single point (12 atoms, 4×4×4 k-mesh): 18 s on 16 vCPUs (AMD EPYC).", "Together these used 12 vCPU-minutes."]}}